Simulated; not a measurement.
{"formula": "Tl2RuW3O12", "space_group": "C2/m", "property": "effective masses", "method": {"name": "r²SCAN without spin–orbit coupling or phonons, as the bare bands' conductivity masses, averaged over each edge's carriers at 300 K", "program": "The DFT code and BoltzTraP2 26.3.1", "known_error": "We have no test on magnets or on bands as narrow as its holes', whose masses depend strongly on the functional, and whose real carriers often hop as small polarons."}, "notes": ["A carrier's mass is the harmonic mean over directions.", "The distance to the next band is the least at one k-point, among the states within 0.1 eV of the edge.", "Spin–orbit coupling on its heavy atoms can change the masses markedly.", "The moments are held in their order, which a real crystal may have lost at 300 K. Another order, even of nearly the same energy, can halve or double a heavy mass.", "The remaining notes are on the crystal's structure and ground state.", "The magnetic orders were compared without spin–orbit coupling, which is strong on Ru, and can change which is lowest.", "r²SCAN can choose the wrong magnetic order, or give one to a crystal that really has none."], "caution": "Some of these results are doubtful; see the notes after them.", "structure": {"cell": {"a": 12.51, "b": 7.258, "c": 7.243, "beta": 124.84}, "sites": [["Tl", "4i", 0.3416, 0, 0.6331], ["Ru", "2a", 0, 0, 0], ["W", "2c", 0, 0, 0.5], ["W", "4e", 0.25, 0.25, 0], ["O", "4i", 0.0628, 0, 0.32], ["O", "4i", 0.3111, 0, 0.0559], ["O", "8j", 0.1281, 0.1836, 0.6898], ["O", "8j", 0.1284, 0.1877, 0.0632]], "relaxed_in": "r²SCAN", "starting_structure": "a calculated one from the Alexandria database"}, "values": {"electron_mass_mₑ": 2.3, "electron_masses_by_direction_mₑ": {"along a": 1.2, "along b": 4.3, "normal to the ab plane": 5.0}, "electron_density_of_states_mass_mₑ": 2.6, "effective_density_of_conduction_states_at_300_K_per_cm3": 1.1e+20, "distance_to_the_next_conduction_band_of_its_spin_eV": 0.03, "hole_mass_mₑ": 8.1, "hole_masses_by_direction_mₑ": {"at 15° from the normal to the ab plane": 5.5, "along b": 9.3, "at 15° from a": 13}, "hole_density_of_states_mass_mₑ": 9.2, "effective_density_of_valence_states_at_300_K_per_cm3": 7e+20, "distance_to_the_next_valence_band_of_its_spin_eV": 0.56}, "ground_state": {"method": "r²SCAN", "program": "dft", "energy_above_hull_meV_per_atom": 54, "magnetic_order": "antiferromagnetic"}, "notes_on_the_results": {"notes": ["The gap of these bands, 0.27 eV, is well under HSE06's, 1.33, but HSE06 can overstate the gaps of such compounds, so either may be the nearer.", "The real crystal may be a metal, without these band edges.", "The magnetic cell is twice as large as the crystal's primitive cell. That folds the bands, so the next band can be the same one, brought from another wavevector.", "The remaining notes are on the crystal's structure and ground state.", "The crystal's relaxation began in space group R-3m with 18 atoms in the primitive cell, and didn't keep that symmetry.", "The ground state's band edges weren't searched for again with spin–orbit coupling, so its gap with that may be too wide.", "Without a U, the gap in r²SCAN of a compound with moments on an open d shell can be several times too narrow."]}, "run_times": {"this_property": ["r²SCAN single point with band energies, 6 runs (36 atoms, 75 k-points, spin-polarised): from 50 s (bands at 1 k-point) to 4.0 min (bands at 320 k-points) on 16 vCPUs (Intel Xeon), summing to 16 min.", "BoltzTraP2, band interpolation and Boltzmann transport (36 atoms, 10 bands, 440 irreducible k-points): 4 s on 4 vCPUs (AMD EPYC).", "Together these used 4.2 vCPU-hours."]}}